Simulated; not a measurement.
{"formula": "Tl3PuBr8", "space_group": "C222", "property": "band gap", "method": {"name": "HSE06, without phonons or spin–orbit coupling", "program": "dft", "known_error": "In our tests HSE06 left no gap in two magnets that are measured to have one of about 1 eV or more."}, "notes": ["The calculation keeps the crystal's symmetry, so it could miss a gap that needs orbitals or charges to order, or atoms to pair.", "The remaining notes are on the crystal's structure and ground state.", "A partly filled 5f shell has several states in r²SCAN, and a calculation can end in one that is up to 0.1 eV per atom above the lowest, with another gap and another ranking of the magnetic orders.", "r²SCAN+rVV10 can give a metal moments that are too large, or that the real one lacks, and can choose the wrong order."], "caution": "The crystal's structure or ground state is in some doubt; see the notes after the results.", "structure": {"cell": {"a": 7.998, "b": 12.001, "c": 9.094}, "sites": [["Tl", "2a", 0, 0, 0], ["Tl", "4k", 0.25, 0.25, 0.7727], ["Pu", "2d", 0, 0, 0.5], ["Br", "4g", 0, 0.2752, 0], ["Br", "4h", 0, 0.2321, 0.5], ["Br", "8l", 0.2495, -0.0075, 0.7112]], "relaxed_in": "r²SCAN+rVV10", "starting_structure": "a calculated one from the Alexandria database"}, "values": {"band_gap_eV": 0.0}, "ground_state": {"method": "r²SCAN+rVV10", "program": "dft", "energy_above_hull_meV_per_atom": 99, "band_gap_eV": 0.0, "band_gap_with_spin_orbit_eV": 0.0, "magnetic_order": "ferromagnetic", "kind_of_order_is_decided_in_this_method": false}, "notes_on_the_results": {"notes": ["Neither spin has a gap at the Fermi level in HSE06.", "The remaining notes are on the crystal's structure and ground state.", "The ground state's moments on plutonium are the spins alone, without the orbital moments that spin–orbit coupling brings. The real moments on plutonium, and their order, may be quite different, or they may vanish.", "The magnetic order is undecided, since the lowest states are too close to rank with confidence.", "The magnetic order is in doubt, since the runs that ranked the orders may have filled the orbitals differently.", "r²SCAN puts the filled 5f levels of plutonium too high and the empty ones too low, which can close a gap, and then makes its magnetic order unreliable. Such salts are usually insulators, so the real crystal may well have a gap.", "Spin–orbit coupling takes the ground state's density of states at the Fermi level from 0.46 to 0.36 per eV per atom."]}, "run_times": {"this_property": ["HSE06 single point with band energies (12 atoms, 45 k-points, bands at 9 k-points, spin-polarised): 38 min on 16 vCPUs (Intel Xeon).", "HSE06 single point with band energies (12 atoms, 45 k-points, bands at 9 k-points, spin-polarised): 27 min on 32 vCPUs (Intel Xeon).", "PBEsol+U single point, 3 runs (12 atoms, 8 k-points, spin-polarised): 26 to 54 s each on 4 vCPUs (Intel Xeon), summing to 1.9 min.", "PBEsol+U search for the lowest filling of the orbitals (12 atoms, 8 k-points, spin-polarised, light settings): 3.6 min on 4 vCPUs (Intel Xeon).", "Together these used 25 vCPU-hours."]}}